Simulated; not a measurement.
{"material": "amorphous Hf₅₁Sc₄₉ oxide", "family": "amorphous high-κ oxides", "design": {"base": "Hf", "second": "Sc", "second_percent": 49, "third": null, "third_percent": 0, "fourth": null, "fourth_percent": 0, "nitrogen": 0}, "nominal_atomic_percent": {"Hf": 18.51, "O": 63.7, "Sc": 17.79}, "method": "One cell of this glass, which learned potentials quenched from the melt and DFT then relaxed. One cell's values scatter about the glass's. Springs kept the hot anions from pairing. So fast a quench leaves more disorder than a real glass has, and the composition may really crystallise or unmix. VASP then calculated the cells in r²SCAN+rVV10 at one k-point, without spin. A cell counts as relaxed if no force is over 0.15 eV/Å. A learned potential proposes how the ions follow a strain or a field, and directions in which it slides are pinned. That can leave one cell's modulus a fifth too high. The moduli are Voigt's averages, an upper bound. Neighbours are counted within 1.32 times the cation's usual distance to its three nearest anions, and their means are over the cations. The mean bond length averages each kind of bond's median. The formation energy is from the elements' crystals and molecules, whose runs had their own cutoff and k-meshes, with no correction. The electrons' responses are plain r²SCAN's. The spectrum is of independent electrons on a finer mesh, with the empty bands raised by HSE06's shift. Tauc's line is fitted where α is 30,000 to 200,000 per cm, and no gap is given where it ends well below the cells' lowest transitions. The index is at 633 nm, from ε∞ in a finite field, with that spectrum's dispersion.", "check_against_measurements": {"summary": "Against measurements on dense films and bulk glasses of oxides and oxynitrides, this method's mean error, and its root-mean-square error in a change, were: density 1% low and 5% (45 cases); Young's modulus 18% low and 21% (29 cases); index 1% high and 3% (34 cases); dielectric constant κ 3% low and 37% (76 cases); Tauc gap 13% low and 23% (31 cases, and 1 with no value). Over amorphous materials of all sorts, they were 1% high and 2% for 50 bond lengths, and 1% high and 13% for 53 coordination numbers. No formation energy or thermal conductivity was compared.", "properties": {"density": {"bar": "met", "least_change_taken_as_resolved": "12%"}, "Young's modulus": {"bar": "missed, with an error in a change of 21% (23% among films), against a bar of 11% and 64% for predicting no change", "least_change_taken_as_resolved": "26%"}, "refractive index": {"bar": "missed, with an error in a change of 4.1% among films, against a bar of 3.5% and 19% for predicting no change", "least_change_taken_as_resolved": "7%"}, "dielectric constant κ": {"bar": "missed, with an error in a change of 37% (45% among films), against a bar of 15% and 90% for predicting no change", "least_change_taken_as_resolved": "57%"}, "Tauc gap": {"bar": "missed, with an error in a change of 23%, against a bar of 9% and 39% for predicting no change", "least_change_taken_as_resolved": "26%"}, "mean bond length": {"bar": "missed, with an error in a change of 2.7% among films, against a bar of 2% and 22% for predicting no change", "least_change_taken_as_resolved": "4%"}, "mean coordination number": {"bar": "missed, with an error in a change of 13% (15% among films), against a bar of 10% and 69% for predicting no change", "least_change_taken_as_resolved": "17%"}}}, "atoms_in_the_cell": {"Hf": 19, "O": 65, "Sc": 18}, "density_g_per_cm3": 7.154, "youngs_modulus_gpa": 148.812, "mean_coordination": 6.216, "mean_bond_length_angstrom": 2.113, "formation_energy_ev_per_atom": -3.783, "bulk_modulus_gpa": 104.052, "shear_modulus_gpa": 58.976, "failures": [], "structure_from_the_learned_potential": {"cubic_cell_side_angstrom": 10.716, "positions_angstrom": {"Hf": [[0.911, 6.891, 8.427], [1.198, 2.615, 5.398], [2.949, 1.844, 10.423], [9.137, 9.273, 9.818], [9.129, 4.536, 8.102], [0.315, 0.657, 1.825], [2.833, 8.279, 4.853], [7.886, 3.007, 0.284], [7.335, 2.518, 5.408], [1.316, 9.781, 7.062], [8.849, 7.626, 6.606], [7.915, 0.156, 2.439], [9.587, 6.235, 0.875], [4.572, 0.715, 5.739], [1.659, 9.417, 10.367], [6.588, 6.547, 9.288], [1.977, 6.891, 1.977], [7.716, 5.736, 4.029], [7.269, 0.245, 7.846]], "O": [[0.392, 1.568, 3.782], [8.423, 1.518, 3.912], [8.429, 1.11, 6.356], [6.922, 9.298, 3.229], [1.604, 2.598, 8.997], [3.02, 3.861, 0.331], [2.518, 7.706, 0.312], [9.012, 9.148, 5.254], [9.285, 1.746, 1.468], [10.336, 5.574, 9.649], [4.375, 6.996, 5.278], [9.788, 10.132, 2.961], [0.852, 5.233, 1.239], [5.754, 1.628, 4.328], [7.621, 3.685, 7.067], [7.991, 6.72, 2.332], [6.914, 1.897, 9.536], [1.235, 2.331, 1.025], [5.322, 9.575, 1.145], [6.026, 3.89, 1.08], [2.95, 1.882, 6.238], [2.048, 7.076, 6.524], [1.066, 9.409, 4.951], [1.4, 6.972, 4.026], [3.207, 8.264, 2.874], [1.066, 0.03, 8.784], [2.33, 8.481, 8.585], [5.921, 1.762, 6.928], [4.198, 1.417, 1.33], [2.235, 5.309, 8.601], [4.278, 9.949, 4.304], [4.618, 4.461, 6.748], [2.249, 4.376, 5.828], [0.063, 8.045, 9.931], [10.645, 7.554, 1.944], [0.438, 0.823, 6.4], [5.069, 5.172, 9.181], [0.641, 4.06, 3.87], [6.038, 4.438, 4.035], [5.171, 7.574, 8.182], [9.57, 6.574, 4.733], [4.226, 2.48, 9.006], [8.973, 4.374, 1.535], [6.772, 1.552, 1.543], [10.314, 5.981, 7.098], [9.688, 3.076, 9.539], [10.574, 8.469, 7.4], [8.197, 7.413, 10.491], [3.517, 3.148, 3.59], [5.698, 6.852, 0.408], [7.897, 9.86, 0.642], [10.557, 10.276, 0.253], [8.014, 8.916, 8.038], [5.921, 10.17, 9.106], [10.608, 3.303, 6.834], [9.026, 0.36, 8.874], [7.122, 7.077, 5.358], [3.328, 9.817, 6.619], [2.033, 10.367, 1.516], [7.937, 6.247, 7.812], [5.991, 9.995, 6.374], [8.585, 3.984, 4.504], [3.405, 5.483, 2.398], [7.564, 4.58, 9.637], [3.455, 10.594, 9.937]], "Sc": [[4.611, 5.156, 0.528], [9.757, 0.261, 4.996], [4.166, 4.812, 4.697], [9.669, 3.132, 3.066], [5.989, 3.426, 8.365], [2.154, 3.81, 2.276], [3.869, 10.079, 2.282], [5.306, 2.709, 2.602], [10.543, 1.616, 8.298], [3.883, 6.257, 7.417], [2.985, 3.471, 7.685], [4.267, 9.342, 8.422], [0.702, 5.653, 5.372], [0.933, 4.097, 10.212], [10.342, 8.27, 3.842], [6.831, 8.176, 1.353], [5.697, 0.478, 0.052], [6.018, 8.665, 4.916]]}}, "structure_relaxed_by_dft": {"cubic_cell_side_angstrom": 10.675, "positions_angstrom": {"Hf": [[0.917, 6.847, 8.418], [1.197, 2.598, 5.382], [2.848, 1.777, 10.412], [9.137, 9.204, 9.754], [9.095, 4.502, 8.045], [0.275, 0.631, 1.813], [2.819, 8.254, 4.839], [7.874, 3.006, 0.259], [7.268, 2.551, 5.33], [1.298, 9.739, 7.05], [8.806, 7.598, 6.607], [7.819, 0.17, 2.39], [9.59, 6.243, 0.86], [4.551, 0.716, 5.704], [1.692, 9.353, 10.343], [6.575, 6.54, 9.229], [1.986, 6.861, 1.991], [7.716, 5.71, 4.019], [7.246, 0.261, 7.81]], "O": [[0.386, 1.553, 3.771], [8.366, 1.549, 3.852], [8.362, 1.126, 6.3], [6.924, 9.226, 3.233], [1.582, 2.606, 8.965], [2.98, 3.824, 0.326], [2.559, 7.636, 0.305], [8.926, 9.123, 5.258], [9.227, 1.713, 1.435], [10.287, 5.529, 9.606], [4.31, 6.906, 5.243], [9.708, 10.095, 2.955], [0.844, 5.223, 1.256], [5.729, 1.549, 4.251], [7.581, 3.659, 7.022], [8.01, 6.709, 2.327], [6.927, 1.87, 9.439], [1.169, 2.349, 1.04], [5.419, 9.688, 1.193], [5.986, 3.934, 1.07], [2.93, 1.859, 6.231], [1.999, 7.064, 6.518], [1.017, 9.354, 4.956], [1.4, 6.935, 4.015], [3.144, 8.301, 2.843], [1.157, 0.069, 8.782], [2.337, 8.443, 8.551], [5.866, 1.774, 6.877], [4.134, 1.458, 1.351], [2.239, 5.274, 8.579], [4.288, 9.871, 4.297], [4.612, 4.4, 6.749], [2.254, 4.359, 5.841], [0.088, 7.955, 9.96], [10.64, 7.575, 1.93], [0.422, 0.82, 6.389], [5.037, 5.168, 9.126], [0.664, 4.044, 3.86], [6.061, 4.327, 4.093], [5.16, 7.539, 8.1], [9.533, 6.554, 4.73], [4.217, 2.407, 9.05], [8.954, 4.357, 1.505], [6.726, 1.593, 1.461], [10.274, 5.971, 7.08], [9.627, 3.045, 9.509], [10.484, 8.471, 7.487], [8.18, 7.36, 10.425], [3.486, 3.11, 3.62], [5.658, 6.876, 0.379], [7.966, 9.785, 0.649], [10.549, 10.234, 0.214], [7.925, 8.841, 8.025], [5.921, 10.116, 9.088], [10.559, 3.309, 6.812], [9.038, 0.313, 8.782], [7.077, 7.027, 5.337], [3.29, 9.766, 6.562], [2.06, 10.42, 1.455], [7.888, 6.185, 7.739], [5.926, 9.957, 6.398], [8.613, 3.982, 4.507], [3.419, 5.447, 2.397], [7.512, 4.557, 9.569], [3.503, 10.517, 9.924]], "Sc": [[4.552, 5.17, 0.485], [9.68, 0.274, 4.976], [4.152, 4.766, 4.722], [9.646, 3.118, 3.035], [5.962, 3.416, 8.321], [2.152, 3.782, 2.281], [3.894, 10.094, 2.28], [5.282, 2.716, 2.563], [10.511, 1.606, 8.276], [3.856, 6.215, 7.401], [2.98, 3.419, 7.691], [4.287, 9.307, 8.351], [0.705, 5.632, 5.366], [0.914, 4.075, 10.204], [10.27, 8.244, 3.821], [6.827, 8.158, 1.333], [5.587, 0.595, 10.629], [6.019, 8.645, 4.908]]}}, "run_times": ["melt and quench on the learned potential PET-MAD-S 1.6 (with VASP's single points, to correct its pressure), 6 runs (99 to 102 atoms): 4,154 to 8,213 s each on 4 vCPUs (AMD EPYC, Intel Xeon).", "r²SCAN+rVV10 relaxation in VASP, 6 runs (99 to 102 atoms): 336 to 655 s each on 16 vCPUs (AMD EPYC, Intel Xeon).", "r²SCAN response to a field in VASP, 4 runs (99 to 102 atoms): 1,469 to 3,543 s each on 16 vCPUs (AMD EPYC).", "r²SCAN+rVV10 force constants in VASP, 4 runs (99 to 102 atoms): 795 to 842 s each on 16 vCPUs (AMD EPYC, Intel Xeon).", "r²SCAN+rVV10 elastic constants in VASP, 6 runs (99 to 102 atoms): 792 to 2,202 s each on 16 vCPUs (AMD EPYC, Intel Xeon).", "HSE06 levels in VASP, 4 runs (99 to 102 atoms): 155 to 380 s each on 16 vCPUs (AMD EPYC).", "r²SCAN optical spectrum in VASP, 4 runs (99 to 102 atoms): 543 to 980 s each on 16 vCPUs (AMD EPYC, Intel Xeon)."]}